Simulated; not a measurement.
{"formula": "K2CdGeSe4", "space_group": "I-42m", "property": "band gap", "method": {"name": "HSE06, without phonons or spin–orbit coupling, but for the values that name the coupling", "program": "dft", "known_error": "In our tests on 150 semiconductors to which it gave 1 to 4 eV, HSE06 missed the measured gap by 0.3 eV on average, and was up to about 1 eV too narrow in ionic ones."}, "notes": ["HSE06's band edges were sought on its k-mesh, at points where the ground state's bands lie at or near their edges, and where its own levels pointed to a narrower gap. So a place that symmetry doesn't fix is usually taken from those bands, and is only rough.", "The change that spin–orbit coupling makes to the gap is from HSE06 made self-consistent with it.", "In our tests on 16 gaps under 4 eV, HSE06 with the coupling was 0.2 eV narrower than measured on average, and it can be 1 eV narrower in an ionic crystal.", "Coordinates of k are in the reciprocal axes of the conventional cell."], "values": {"band_gap_eV": 2.66, "gap_type": "indirect", "valence_top_at": "near k = (0.16, 0.16, 0)", "conduction_bottom_at": "zone-boundary point k = (1, 0, 0)", "least_direct_gap_eV": 2.82, "least_direct_gap_at": "zone-boundary point k = (1, 0, 0)", "band_gap_with_spin_orbit_eV": 2.54, "valence_top_with_spin_orbit_at": "Γ", "least_direct_gap_with_spin_orbit_eV": 2.77}, "structure": {"cell": {"a": 7.951, "c": 6.801}, "sites": [["K", "4c", 0, 0.5, 0], ["Cd", "2a", 0, 0, 0], ["Ge", "2b", 0, 0, 0.5], ["Se", "8i", 0.1665, 0.1665, 0.2829]], "relaxed_in": "r²SCAN+rVV10", "starting_structure": "a calculated one, made by putting other elements into a structure from the Materials Project or the Crystallography Open Database and relaxing it with the learned potential PET-OMat"}, "ground_state": {"method": "r²SCAN+rVV10", "program": "dft", "energy_above_hull_meV_per_atom": 0, "band_gap_eV": 2.07, "magnetic_order": "none"}, "run_times": {"this_property": ["HSE06 single point with band energies (8 atoms, 45 k-points, bands at 6 k-points): 34 s on 16 vCPUs (Intel Xeon).", "r²SCAN+SOC single point with band energies (8 atoms, 3×3×3 k-mesh, with a search for the band edges over many further k-points): 16 s on 16 vCPUs (Intel Xeon).", "HSE06+SOC single point with band energies (8 atoms, 45 k-points, bands at 2 k-points): 73 s on 16 vCPUs (AMD EPYC).", "r²SCAN single point, 2 runs (8 atoms): 10 s (45 k-points) and 23 s (192 k-points) on 4 vCPUs (Intel Xeon).", "r²SCAN single point with band energies, 2 runs (8 atoms, 45 k-points): 14 s (bands at 18 k-points) and 16 s (bands at 36 k-points) on 4 vCPUs (Intel Xeon).", "Together these used 37 vCPU-minutes."]}}